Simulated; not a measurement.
{"formula": "YAg2Au4Al", "space_group": "R-3m", "property": "optical response and colour of a metal", "method": {"name": "r²SCAN", "program": "dft", "known_error": "In our tests on 21 metals, its reflectance near 633 nm missed the measured one by 4 percentage points in the median, but by 19 to 28 in copper, TiN and AuAl₂, and in an earlier test by 38 in VN."}, "notes": ["The spectrum is that of independent particles, without local fields or spin–orbit coupling. The free electrons' damping isn't calculated, but taken as 0.1 eV. The transitions between bands are smeared by 0.1 eV, and their lifetimes, which would smooth peaks and dips, are left out.", "A reflectance is a flat surface's at normal incidence, and the colour is that of its mirror reflection in daylight. They and ε are means over polarisations. The film is free-standing and has that mean ε, and the sunlight is AM1.5G. The sphere is far smaller than the wavelength, and a value for a range is a mean over photon energy.", "r²SCAN puts the filled d bands of Ag and Au too high, so any transitions from them begin too low, in a true metal by some tenths of an eV.", "The lowest plasmon is taken as the first energy at which ε₁ rises through zero with an ε₂ under 2, or under 5 if that zero is sharp. The strongest peak of energy loss can lie far higher. Over 8 eV ε₁ often grazes zero, so the plasmon can be many eV wide, and another zero could have counted. Its energy hasn't been tested against measurement."], "structure": {"cell": {"a": 4.735, "c": 22.79}, "sites": [["Y", "3a", 0, 0, 0], ["Ag", "6c", 0, 0, 0.2564], ["Au", "6c", 0, 0, 0.1333], ["Au", "6c", 0, 0, 0.3872], ["Al", "3b", 0, 0, 0.5]], "relaxed_in": "r²SCAN", "starting_structure": "a calculated one from the Alexandria database"}, "values": {"unscreened_plasma_energy_of_free_electrons_eV": 5.95, "least_unscreened_plasma_energy_over_polarisations_eV": 5.33, "polarisation_of_plasmon_and_onset": "across c", "lowest_plasmon_eV": 11.4, "interband_onset_eV": null, "reflectance_percent": {"450 nm": 68, "550 nm": 72, "633 nm": 70, "650 nm": 70}, "permittivity_at_633_nm": {"ε1": -14, "ε2": 19}, "interband_ε2": {"0.5 eV": 52, "0.75 eV": 55, "1 eV": 41, "1.25 eV": 46, "1.5 eV": 32, "2 eV": 19, "3 eV": 6.7, "5 eV": 5.9}, "plasmonic_quality_−ε1/ε2_at_633_nm": 0.73, "colour_CIELAB": {"L*": 87, "a*": -1, "b*": 2, "C*": 2}, "sunlight_absorbed_by_an_opaque_piece_percent": 28, "daylight_through_a_10_nm_film_percent": 23, "width_of_hyperbolic_range_eV": 0.0, "absorption_of_a_small_sphere_in_water_um2_per_um3": {"400 to 700 nm": 17, "700 to 1350 nm": 3.3}, "mean_interband_ε2_from_800_to_2500_nm": 45}, "ground_state": {"method": "r²SCAN", "program": "dft", "energy_above_hull_meV_per_atom": 93, "magnetic_order": "none"}, "notes_on_the_results": {"notes": ["The free electrons' plasma energy is 5.95 eV (6.2 across c and 5.3 along c). The plasmon is given for light polarised across c, where the crystal conducts best. That polarisation's ε₁ first rises through zero at 6.63 eV, but with an ε₂ of 4.0 that is too damped to count as a plasmon. With such a loss a zero counts only if its width is under a fifth of its energy, and this one's width is more than that energy. The lowest zero that is sharp, or has little loss, is the plasmon at 11.40 eV.", "Up to 8 eV, the mean ε₂ of the transitions between bands has a local peak of 6.0 at 4.9 eV. For light polarised across c, the ε₂ of the transitions between bands is already over 1 at 0.3 eV, the lowest energy that is looked at, so no onset is given. A clear window, in which it stays under 1 just above the plasmon, is looked for only where the plasmon lies under 5 eV.", "At 633 nm, depending on the polarisation, it reflects 67% across c and 76% along c, a contrast of 9 points.", "Between 0.5 and 5 eV, a small sphere of it in water absorbs with its most prominent peak at 3.48 eV, where its cross-section for each volume is 87 μm² per μm³ and ε is −3.5 + 3.2i. The sphere's plasmon needs ε₁ near −3.5 and a small ε₂.", "From 6.81 eV to 7.49 eV, ε₁ is negative for one polarisation and positive for another, and that is the widest of several such stretches. But to count as hyperbolic it has to be larger in size than ε₂ in both, and no such range is 0.05 eV wide. Within that stretch it comes nearest at 6.96 eV, where ε is −0.40 + 3.8i across c and 0.43 + 3.8i along c."]}, "run_times": {"this_property": ["r²SCAN single point with independent-particle optics (8 atoms, 500 k-points, 114 bands, k·p interpolation between the k-points): 89 s on 4 vCPUs (Intel Xeon)."]}}